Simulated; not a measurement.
{"formula": "Ca2La2RhPt2", "space_group": "C2/m", "property": "Bader charges", "method": {"name": "r²SCAN, with Bader's analysis of the density", "program": "our DFT code", "known_error": "In our tests on over 100 crystals, our DFT code's and VASP's mean charges of an element differed by 0.01 e in the median, and by about 0.3 e at most, in perchlorates, where our DFT code's match a calculation with all the electrons."}, "notes": ["A Bader charge is not an oxidation state: in a salt it's usually smaller, and in an alloy it also counts how the atoms share the space.", "Our own script averages the atoms' charges, and gives any maximum of the density on a bond between two like atoms of a non-metal or metalloid to those atoms.", "Electrons between the atoms, as in an electride, count as an atom's unless the density has a maximum there.", "The values leave out spin–orbit coupling."], "values": {"mean_charges_e": {"Ca": 1.31, "La": 1.39, "Rh": -1.86, "Pt": -1.77}, "mean_basin_volumes_Å3": {"Ca": 17.2, "La": 24.4, "Rh": 37.0, "Pt": 37.4}}, "structure": {"cell": {"a": 14.47, "b": 3.9, "c": 7.683, "beta": 115.96}, "sites": [["Ca", "4i", 0.2187, 0, 0.2821], ["La", "4i", 0.4698, 0, 0.2353], ["Rh", "2a", 0, 0, 0], ["Pt", "4i", 0.1108, 0, 0.5433]], "relaxed_in": "r²SCAN", "starting_structure": "a calculated one from the Alexandria database"}, "ground_state": {"method": "r²SCAN", "program": "our DFT code", "energy_above_hull_meV_per_atom": 90, "magnetic_order": "none"}, "run_times": {"this_property": ["Our DFT code, r²SCAN single point with Bader charges (7 atoms, 525 k-points): 20 s on 16 vCPUs (Intel Xeon)."]}}